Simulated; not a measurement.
{"formula": "CuV2S4", "space_group": "Fd-3m", "property": "relaxed structure and ground state", "method": {"name": "B3LYP", "program": "dft", "in_general": "The crystal is relaxed with density functional theory in a plane-wave PAW code, using B3LYP, a hybrid functional that was fitted to molecules, with a fifth of exact exchange, with spin. DFT starts from a learned potential's guess (PET-MAD or PET-OMat) where that lies near the starting structure, and from the starting structure too where the guess goes far. A few collinear magnetic orders are tried wherever a moment survives, and the relaxation keeps the starting symmetry unless such an order lowers it. All this is at 0 K, for perfectly ordered crystals, without zero-point energy, spin–orbit coupling, a Hubbard U or long-range dispersion forces. Here r²SCAN relaxes each crystal first and searches its magnetic orders. B3LYP then relaxes it again on a coarser k-mesh, and its energy is corrected to the usual mesh by the change that r²SCAN shows between the two. In HSE06, where we tested it, that leaves an error of about 2 meV per atom in an insulator, and up to 20 in a metal. Where both functionals give a crystal no moments and a gap of over 0.15 eV, and r²SCAN shows that the coarser mesh displaces its structure, that is corrected in the same way."}, "notes": ["B3LYP began from r²SCAN's result, and ran on a coarser k-mesh. Its energy is corrected to the usual mesh by the change that r²SCAN shows between the two, which in a metal leaves it uncertain by 5 to 20 meV per atom."], "structure": {"origin_choice": 2, "cell": {"a": 10.078}, "sites": [["Cu", "8a", 0.125, 0.125, 0.125], ["V", "16d", 0.5, 0.5, 0.5], ["S", "32e", 0.2575, 0.2575, 0.2575]], "relaxed_in": "B3LYP", "starting_structure": "a calculated one from the Materials Project", "before_relaxation": {"space_group": "Fd-3m", "origin_choice": 2, "cell": {"a": 9.872}, "sites": [["Cu", "8a", 0.125, 0.125, 0.125], ["V", "16d", 0.5, 0.5, 0.5], ["S", "32e", 0.2561, 0.2561, 0.2561]]}}, "values": {"volume_Å3_per_atom": 18.28, "density_g_per_cm3": 3.81, "band_gap_eV": 0.0, "magnetic_order": "ferromagnetic", "net_spin_moment_μB_per_formula_unit": 3.05, "largest_atomic_spin_moment_μB": 1.72}, "notes_on_the_results": {"notes": ["Relaxed CuV₂S₄: space group Fd-3m, 14 atoms in the primitive cell, 18.28 Å³ per atom, 3.81 g/cm³", "Neighbours: Cu has 4 S at 2.31 Å [CuS₄ tetrahedron]. V has 6 S at 2.45 Å [VS₆ octahedron, angles 86 to 94°]. S has 1 Cu at 2.31 Å and 3 V at 2.45 Å. The shortest V–V distance is 3.56 Å.", "Formation energy: −1.045 eV per atom, from fcc Cu (space group Fm-3m), bcc V (space group Im-3m) and orthorhombic S₈ (space group Fddd).", "Magnetism: undecided, since B3LYP can't rank its best parallel and opposed orders. The results here are for the one that is ferromagnetic, with a net moment of 3.05 μB per formula unit (μ₀M = 0.278 T). The moments within atomic spheres, whose radii are about 0.4 of each atom's shortest bond and so grow with it, are Cu −0.10; V 1.72, 1.69 and 1.16; S −0.10 μB. r²SCAN searched the magnetic orders from six collinear starts, and its best with opposed spins was then relaxed in B3LYP too. In B3LYP that lies 12.8 meV per V above parallel spins, give or take 70 on these k-meshes, which is too little to rank them. In r²SCAN itself, the best order with opposed spins lies 12.9 meV per V above parallel spins.", "The d or f electrons can settle in several states. Started from orbitals that a U had ordered, they end 15 meV per atom lower than from the usual start, before B3LYP moves any atom, and that state is given. The U itself isn't in the result. In a metal so small a difference may come from the coarse k-mesh, so the other state may be the lower.", "This state strains the crystal by up to 0.3% and shifts atoms by up to 0.04 Å, which is averaged out in the structure above. Before that averaging, 3/4 of V has 6 S (2 at 2.44 and 4 at 2.46 Å) and 1/4 has 6 S (4 at 2.42 and 2 at 2.43 Å).", "r²SCAN had relaxed the crystal to 17.10 Å³ per atom.", "Band gap (B3LYP): none, so it is a metal."]}, "run_times": {"this_calculation": ["r²SCAN single point, 8 runs (14 atoms): from 6 s (5×5×5 k-mesh, light settings) to 23 s (4×4×4 k-mesh, spin-polarised) on 4 vCPUs, summing to 1.9 min.", "r²SCAN single point, 6 runs (spin-polarised): from 18 s to 73 s (both of those: 14 atoms, 7×7×7 k-mesh) on 16 vCPUs, summing to 3.8 min.", "r²SCAN relaxation, 2 runs (14 atoms, 6×6×6 k-mesh, spin-polarised, 5 steps): 16 to 28 s each on 16 vCPUs.", "r²SCAN+U single point (14 atoms, 4×4×4 k-mesh, spin-polarised): 33 s on 4 vCPUs (Intel Xeon).", "r²SCAN+U search for the lowest filling of the orbitals, 2 runs (14 atoms, 16 k-points, spin-polarised, light settings): 33 s to 2.9 min each on 4 vCPUs (Intel Xeon).", "r²SCAN+U single point, 15 runs (14 atoms): from 12 s (5×5×5 k-mesh, light settings) to 2.9 min (7×7×7 k-mesh, spin-polarised) on 4 vCPUs (Intel Xeon), summing to 15 min.", "r²SCAN+U single point, 4 runs (28 atoms, spin-polarised): from 35 s (64 k-points, light settings) to 8.6 min (216 k-points) on 16 vCPUs (AMD EPYC), summing to 15 min.", "B3LYP single point (14 atoms, 4×4×4 k-mesh, spin-polarised): 28 s on 16 vCPUs (AMD EPYC).", "PBEsol+U single point (14 atoms, 16 k-points, spin-polarised): 12 s on 4 vCPUs (Intel Xeon).", "PBEsol+U search for the lowest filling of the orbitals, 2 runs (14 atoms, 16 k-points, spin-polarised, light settings): 2.3 to 8.2 min each on 4 vCPUs (Intel Xeon).", "PBEsol+U single point, 9 runs (14 atoms, 16 k-points, spin-polarised): 10 to 26 s each on 4 vCPUs (Intel Xeon), summing to 2.4 min.", "B3LYP single point, 3 runs (14 atoms, 4×4×4 k-mesh, spin-polarised): 7.2 to 25 min each on 16 vCPUs (AMD EPYC), summing to 56 min.", "B3LYP relaxation, 2 runs (14 atoms, 4×4×4 k-mesh, spin-polarised): 56 min (5 steps) and 72 min (6 steps) on 16 vCPUs (Intel Xeon).", "Together these used 57 vCPU-hours."]}}